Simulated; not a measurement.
{"formula": "SnGeTe2", "space_group": "R3m", "property": "point defect", "of": {"defect": "F on Te's site", "site": ["Te", "3a", 0, 0, 0.7841]}, "method": {"name": "r²SCAN+rVV10 supercell at one k-point, searched from several starting structures in PBEsol, corrected for its size, and set against HSE06's band edges", "program": "VASP 6.6.1, with our DFT code for the band edges and the permittivity, and pydefect 0.10.1 for the correction", "known_error": "Twenty donors' levels were 0.15 eV from measured ones on average, but the seven deeper than 0.1 eV were 0.4 off and the worst 1.4; formation energies were 0.5 eV off for Schottky and Frenkel pairs, nearly all in halides, and a like calculation of neutral oxygen vacancies was 0.8 eV off."}, "notes": ["The remaining notes are on the crystal's structure and ground state.", "With spin–orbit coupling a gap in r²SCAN+rVV10 is usually too narrow, so it needn't be nearer the real one than the gap without."], "caution": "Some of these results are doubtful; see the notes after them.", "structure": {"cell": {"a": 4.184, "c": 24.708}, "sites": [["Sn", "3a", 0, 0, 0], ["Ge", "3a", 0, 0, 0.1752], ["Te", "3a", 0, 0, 0.5974], ["Te", "3a", 0, 0, 0.7841]], "relaxed_in": "r²SCAN+rVV10", "starting_structure": "a calculated one from the Alexandria database"}, "values": {"host_band_gap_eV": 0.28, "stable_charges": [1, -1], "further_charges_may_be_stable": true, "transition_levels": [{"charges": "+1/-1", "above_valence_band_eV": 0.06, "below_conduction_band_eV": 0.23}], "formation_energy_with_fermi_level_at_valence_band_top_eV": {"+1": 1.22, "-1": 1.33}, "formation_energy_with_fermi_level_in_mid_gap_eV": 1.19, "growth_for_these_energies": {"favours_the_defect": "most", "chemical_potentials_from_elements_at_0_K_eV": {"F": -3.46, "Te": -0.14}, "in_equilibrium_with": ["the phases into which the crystal would decompose, in its place", "elemental Ge", "solid SnTe from the Materials Project", "solid Sn₆GeF₁₆ (structure by analogy)"]}}, "ground_state": {"method": "r²SCAN+rVV10", "program": "our DFT code", "energy_above_hull_meV_per_atom": 63, "magnetic_order": "none"}, "notes_on_the_results": {"notes": ["Charges from +1 to −1 were calculated, in a supercell of 48 atoms whose images lie 12.0 Å apart. There, at one mean-value k-point, away from Γ, VASP relaxed ten defect structures with PBEsol, and then, with r²SCAN+rVV10, the best at each charge that the defect held. A relaxation stops, often at its first step in the second functional, once it is predicted to gain under 4 meV more in the first or 8 meV in the second, and that gain is counted. One that runs out of steps may have up to 50 meV left. The size correction (after Kumagai and Oba) uses a static permittivity of 23 to 30 by axis. Of two sites it is on the one that is lowest at a charge of +1, by 0.23 eV in PBEsol. Its other charges were started only there, and on another site its levels may differ.", "Aligned by the mean electrostatic potential, HSE06's valence-band top lies 0.06 eV below r²SCAN+rVV10's, and its conduction-band bottom 0.09 eV above r²SCAN+rVV10's, whose gap is 0.14 eV with the supercell's settings. Spin–orbit coupling is left out, and may narrow that gap by up to a few tenths of an eV. Unless it is said below, a deep level stays put while those edges move, so its depth changes by that edge's shift.", "The level (+1/−1) takes more than one electron at once, but there the charge 0 lies 0.05 eV higher by a hydrogen-like estimate, so near that a negative U isn't shown.", "At a charge of +1, it has 1 Ge at 1.88 Å, where Te had 3 Ge at 2.81 Å (of which 2 Ge are now 3.92 Å away), and lies 1.3 Å off the site, and one Ge atom has moved 1.0 Å towards the defect's site. At a charge of −1, it has 1 Ge at 1.87 Å, where Te had 3 Ge at 2.81 Å (of which 2 Ge are now 3.66 Å away), and lies 0.9 Å off the site, and one Ge atom has moved 0.7 Å towards the defect's site.", "These energies put the crystal 63 meV per atom above its competing phases of other formulas, so it is taken as level with them, which narrows the chemical potentials' range or fixes them.", "F₂ is taken as no richer than at 1000 K and 1 bar, and all else is at 0 K. No growth is in equilibrium with so unstable a crystal. Its own atoms' chemical potentials are on average 0.06 eV higher than those that are used, and one element's may be several times that, which would shift the formation energies, but not the levels.", "The level (+1/−1) lies so near the valence-band top that the charge +1 may not be stable. Only the nearest neighbours are listed, so longer bonds may be left out.", "The remaining notes are on the crystal's structure and ground state.", "Another structure of this formula, one from Alexandria in space group R-3m, lies 27 meV per atom below the crystal.", "In r²SCAN+rVV10, a gap as narrow as this crystal's is often half the real one, or less."]}, "run_times": {"this_property": ["Our DFT code, r²SCAN single point, 2 runs (4 atoms): 3 s (100 k-points) and 6 s (392 k-points) on 4 vCPUs (AMD EPYC).", "Our DFT code, r²SCAN single point with band energies, 6 runs (4 atoms): from 4 s (242 k-points, bands at 9 k-points) to 9 s (242 k-points, bands at 151 k-points) on 4 vCPUs (AMD EPYC), summing to 40 s.", "Our DFT code, HSE06 single point with band energies (4 atoms, 196 k-points, bands at 7 k-points): 1.7 min on 16 vCPUs (AMD EPYC).", "Our DFT code, r²SCAN DFPT Γ-point phonons, permittivity and Born charges with their ground state (4 atoms, 242 k-points, 1,024-point k-mesh for the density and further k-points of its own for the field's response): 35 s on 16 vCPUs (AMD EPYC).", "pydefect, finite-size charge corrections, 9 runs: 2 to 3 s each on 4 vCPUs, summing to 23 s.", "Its runs, timed or not, include those on the perfect crystal, and any on an element, but not those behind its hull of competing phases."]}}